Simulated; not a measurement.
{"formula": "SrTeSe2", "space_group": "Pm", "property": "point defect", "of": {"defect": "Te vacancy", "site": ["Te", "1b", 0.3258, 0.5, 0.8731]}, "method": {"name": "HSE06 supercell at one k-point, with the atoms held where r²SCAN+rVV10 left them after a search in PBEsol, and corrected for its size", "program": "VASP 6.6.1, with our DFT code for the band gap and the permittivities, and pydefect 0.10.1 for the correction", "known_error": "Seven anion vacancies' levels were 0.5 eV from measured ones on average."}, "notes": ["The remaining notes are on the crystal's structure and ground state.", "Without spin–orbit coupling, a narrow gap in r²SCAN+rVV10 of a compound of Sb, Te, Hg or Tl can be too wide as well as too narrow.", "With spin–orbit coupling a gap in r²SCAN+rVV10 is usually too narrow, so it needn't be nearer the real one than the gap without."], "caution": "Some of these results are doubtful; see the notes after them.", "values": {"host_band_gap_eV": 0.94, "stable_charges": null, "transition_levels": [{"charges": "0/-1", "above_valence_band_eV": null, "below_conduction_band_eV": null}, {"charges": "-1/-2", "above_valence_band_eV": null, "below_conduction_band_eV": null}]}, "structure": {"cell": {"a": 4.434, "b": 7.746, "c": 7.077, "beta": 92.34}, "sites": [["Sr", "1a", 0, 0, 0], ["Sr", "1b", 0.0126, 0.5, 0.3013], ["Te", "1a", 0.2559, 0, 0.4734], ["Te", "1b", 0.3258, 0.5, 0.8731], ["Se", "2c", -0.0094, 0.25, 0.6492], ["Se", "2c", 0.5133, 0.2546, 0.1405]], "relaxed_in": "r²SCAN+rVV10", "starting_structure": "a calculated one from the Alexandria database"}, "ground_state": {"method": "r²SCAN+rVV10", "program": "our DFT code", "energy_above_hull_meV_per_atom": 56, "magnetic_order": "none"}, "notes_on_the_results": {"notes": ["Charges from +2 to −2 were calculated, in a supercell of 48 atoms whose images lie 11.5 Å apart. There, at one mean-value k-point, away from Γ, VASP relaxed nine defect structures with PBEsol, and then, with r²SCAN+rVV10, the best at each charge that the defect held. A relaxation stops, often at its first step in the second functional, once it is predicted to gain under 4 meV more in the first or 8 meV in the second, and that gain is counted. One that runs out of steps may have up to 50 meV left. The size correction (after Kumagai and Oba) uses a static permittivity of 9 to 41 by axis. Of two sites it is on the one that is lowest at a charge of 0, by 0.03 eV in PBEsol. Its other charges were started only there, and on another site its levels may differ.", "VASP then ran HSE06 on one of the defect's structures and on the perfect cell, with the atoms held. Those are the states that were stable in r²SCAN or might become so, and the hybrid hasn't tested any other charge. The valence-band top is the perfect cell's highest level, moved by r²SCAN's step from its k-point to the true top, and the gap of 0.9 eV is HSE06's by our DFT code. These values leave out spin–orbit coupling, which narrows the ground state's gap by 0.12 eV.", "As the Fermi level rises through the gap, the defect's charge seems to go from 0 to −1, then −2. (0/−1) isn't settled: at a charge of 0, a further hole may well be held like the one before it, but this method can't show by how much. (−1/−2) isn't settled: at a charge of −1, its hole might trap itself in so polar a crystal, and no distortion that would trap it was calculated. It isn't known whether the defect can turn positive.", "Counting from the valence-band top, the study from r²SCAN+rVV10's energies, in the same gap, has (0/−1) not settled; (−1/−2) not settled. Not all of that study's levels are settled.", "At a charge of −2, its 4 nearest Se (at first 2.79 to 2.88 Å away) move by up to 0.2 Å outwards and 0.1 Å inwards, and its nearest Sr (at first 3.38 Å away) moves about 0.1 Å inwards."]}, "run_times": {"this_property": ["Our DFT code, r²SCAN single point, 2 runs (8 atoms): 14 s (45 k-points) and 21 s (168 k-points) on 4 vCPUs (AMD EPYC).", "Our DFT code, r²SCAN single point with band energies (8 atoms, 90 k-points, bands at 176 k-points): 17 s on 16 vCPUs (AMD EPYC).", "Our DFT code, r²SCAN single point with band energies, 2 runs (8 atoms, 90 k-points): 19 s (bands at 20 k-points) and 25 s (bands at 30 k-points) on 4 vCPUs (AMD EPYC).", "Our DFT code, HSE06 single point with band energies (8 atoms, 72 k-points, bands at 4 k-points): 2.3 min on 16 vCPUs (AMD EPYC).", "Our DFT code, r²SCAN single point with band energies (8 atoms, 84 k-points, bands at 4 k-points): 17 s on 4 vCPUs (Intel Xeon).", "Our DFT code, r²SCAN DFPT Γ-point phonons, permittivity and Born charges with their ground state (8 atoms, 90 k-points, 420-point k-mesh for the density and further k-points of its own for the field's response): 90 s on 16 vCPUs (AMD EPYC).", "pydefect, finite-size charge corrections, 8 runs: 2 to 3 s each on 4 vCPUs (AMD EPYC), summing to 17 s.", "Its runs, timed or not, include those on the perfect crystal, and the semilocal search for the defect's structures."]}}